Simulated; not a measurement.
{"formula": "Gd3Ga5O12", "space_group": "Ia-3d", "property": "the band gap in the modified Becke–Johnson potential, a semilocal stand-in for a hybrid", "method": {"name": "the mBJ potential, starting from the crystal as relaxed in r²SCAN", "program": "VASP 6.6.1", "run_in": "mBJ", "in_general": "Tran and Blaha's potential (2009) is made for gaps. It is self-consistent on the ground state's structure and magnetic order, without spin–orbit coupling. In our tests against measured gaps, it erred by 0.2 eV without bias for 29 common s–p semiconductors, where r²SCAN was 0.55 too low. mBJ averaged 0.7 too low for wide-gap insulators, 0.4 for empty d shells and 1.3 for copper(I). Open d shells can be far off. VASP gives the potential and its levels, and our own scripts find the band edges.", "caveats": ["In an insulator, potentials of this kind put the f levels of Gd too near the Fermi level. So a real gap that involves them usually comes out too small, and is often missing where the shell holds electrons. With a partly filled shell mBJ's gap can also depend on the program. In our four tests, VASP and an all-electron code differed by 0.2 eV with Gd, and by 0.6 to 1.2 with Eu or Np, in both directions.", "The authors of mBJ fitted its two parameters to the measured band gaps of 23 solids, and this crystal may have been among them."]}, "notes": ["In an insulator, potentials of this kind put the f levels of Gd too near the Fermi level. So a real gap that involves them usually comes out too small, and is often missing where the shell holds electrons. With a partly filled shell mBJ's gap can also depend on the program. In our four tests, VASP and an all-electron code differed by 0.2 eV with Gd, and by 0.6 to 1.2 with Eu or Np, in both directions."], "structure": {"cell": {"a": 12.376}, "sites": [["Gd", "24c", 0.125, 0, 0.25], ["Ga", "16a", 0, 0, 0], ["Ga", "24d", 0.375, 0, 0.25], ["O", "96h", 0.0287, 0.0539, 0.6493]], "relaxed_in": "r²SCAN", "starting_structure": "a measured one from the Crystallography Open Database"}, "values": {"band_gap_in_mBJ_in_eV": 4.25, "excess_of_the_least_direct_gap_over_the_band_gap_in_mBJ_in_eV": 0}, "notes_on_the_results": {"notes": ["Band gap in mBJ, by VASP, on the structure and in the magnetic order that r²SCAN gave: 4.25 eV, direct, at P.", "The potential's strength c, which follows from the cell's mean of |∇ρ|/ρ, is 1.42. Becke and Johnson's own potential has c = 1.", "Band gap in r²SCAN itself, by our DFT code in the ground state: 4.05 eV, direct, at Γ.", "Moments within atomic spheres in mBJ: Gd 6.85 μB (r²SCAN has 6.88)."]}, "run_times": {"this_calculation": ["VASP, mBJ ground state and band-edge search, including its r²SCAN start (80 atoms, 3×3×3 k-mesh, spin-polarised): 2.4 h on 60 vCPUs (AMD EPYC)."]}}